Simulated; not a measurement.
{"formula": "MgNb2O6", "space_group": "Pbcn", "property": "the electronic and static permittivities, Born charges and optical vibrations at Γ", "method": {"name": "the dielectric response, starting from the crystal as relaxed in BLYP", "program": "our DFT code", "run_in": "BLYP", "as_run": ["Our DFT code calculated the response to a field and the vibrations at Γ by perturbation theory in BLYP, for the relaxed crystal. The k-mesh may be coarse for the vibrations. It wasn't refined further, since a small error in their forces would change the static permittivity by under 4%."], "by_quantity": ["birefringence: BLYP, of the electrons alone, at long wavelengths; in size", "refractive index: BLYP, of the electrons alone, at long wavelengths"], "in_general": "Perturbation theory gives the electronic permittivity and, except in most magnets, the Born charges. Where it can't take the ground state's functional, another stands in. Harmonic vibrations give the ions' part. Against measurements, r²SCAN's electronic permittivity was typically 5% off (HSE06's 2%), at worst 31% high or 66% low, and the top frequency 3%. Across 120 crystals, r²SCAN's static permittivity was typically 4% off below 20, and 21% above. Our DFT code gives the electrons' response and force constants. A repeat uses VASP. Our own scripts take slopes where runs give only forces or Berry phases, impose symmetry and sum rules, find the modes, and apply Gonze and Lee's formulas."}, "notes": ["Our DFT code calculated the response to a field and the vibrations at Γ by perturbation theory in BLYP, for the relaxed crystal. The k-mesh may be coarse for the vibrations. It wasn't refined further, since a small error in their forces would change the static permittivity by under 4%."], "structure": {"cell": {"a": 14.415, "b": 5.853, "c": 5.117}, "sites": [["Mg", "4c", 0, 0.1643, 0.25], ["Nb", "8d", 0.1599, 0.3182, 0.7451], ["O", "8d", 0.079, 0.1193, 0.592], ["O", "8d", 0.0967, 0.3939, 0.0674], ["O", "8d", 0.2447, 0.3704, 0.4155]], "relaxed_in": "BLYP", "starting_structure": "a measured one from the Crystallography Open Database"}, "values": {"electronic_permittivity": 4.79, "static_permittivity": 25.1, "refractive_index": 2.188, "birefringence": 0.219, "lowest_optical_vibration_at_Γ_in_cm⁻¹": 67, "highest_vibration_at_Γ_without_the_longitudinal_shift_in_cm⁻¹": 858, "highest_vibration_at_Γ_with_the_longitudinal_shift_in_cm⁻¹": 858}, "notes_on_the_results": {"notes": ["Electronic permittivity ε∞, with the ions held: 4.39 along a, 4.62 along b and 5.35 along c, with a mean of 4.79. Well below the gap and above the vibrations, the mean gives a refractive index of 2.188, and the birefringence is 0.219.", "Born charges in e, as means over directions: Mg +2.82 (principal values +2.35, +2.47 and +3.62), Nb +5.68 (principal values +4.37, +5.71 and +6.96), O1 −2.13 (principal values −3.80, −1.35 and −1.23), O2 −2.46 (principal values −4.12, −2.09 and −1.15), O3 −2.51 (principal values −4.37, −2.34 and −0.80).", "Static permittivity, with the ions free and the cell held: 16.1 along a, 23.0 along b and 36.1 along c, with a mean of 25.1. Of the 20.3 that the ions add to the mean, 3.31 comes from the vibration at 210 cm⁻¹ (kinetic energy 69% O, 18% Nb and 13% Mg), 1.94 from that at 222 cm⁻¹ (77% O and 20% Mg) and 1.89 from that at 242 cm⁻¹ (54% Mg and 42% O). The lowest vibration that adds 0.1 or more is at 124 cm⁻¹ (86% Nb), and adds 1.03. The polar vibrations' mean frequency, weighted by what each adds and taken over inverse squares, is 218 cm⁻¹.", "Optical vibrations at Γ, without the longitudinal shift, run from 67 to 858 cm⁻¹, and number 105. The lowest one's kinetic energy is 75% Nb and 25% O, and the highest one's 87% O and 13% Nb. With the field that a long polar wave brings, the polar vibrations reach 852 cm⁻¹ at most, so the highest frequency is still the 858 of one that isn't polar."]}, "run_times": {"this_calculation": ["Our DFT code, BLYP DFPT Γ-point phonons, permittivity and Born charges with their ground state (36 atoms, 24 k-points, further k-points of its own for the field's response): 86 s on 16 vCPUs (AMD EPYC)."]}}